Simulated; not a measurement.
{"formula": "GdO(OH)", "space_group": "P2_1/m", "property": "Bader charges", "method": {"name": "r²SCAN, with Bader's analysis of the density", "program": "our DFT code", "known_error": "In our tests on over 100 crystals, our DFT code's and VASP's mean charges of an element differed by 0.01 e in the median, and by about 0.3 e at most, in perchlorates, where our DFT code's match a calculation with all the electrons."}, "notes": ["Sites are numbered by element in the order of the structure's list, and are given only where an element's atoms differ by 0.05 e or more.", "A Bader charge is not an oxidation state: in a salt it's usually smaller, and in an alloy it also counts how the atoms share the space.", "Our own script averages the atoms' charges, and gives any maximum of the density on a bond between two like atoms of a non-metal or metalloid to those atoms.", "The remaining notes are on the crystal's structure and ground state.", "The gap in r²SCAN is typically 20 to 30% too narrow, by our tests.", "r²SCAN can choose the wrong magnetic order, or give one to a crystal that really has none."], "values": {"mean_charges_e": {"Gd": 2.16, "O": -1.36, "H": 0.55}, "charges_of_unlike_sites_e": {"O1": -1.39, "O2": -1.32}, "mean_basin_volumes_Å3": {"Gd": 14.6, "O": 14.6, "H": 2.7}}, "structure": {"cell": {"a": 4.343, "b": 3.711, "c": 6.082, "beta": 108.72}, "sites": [["Gd", "2e", 0.1672, 0.25, 0.3099], ["O", "2e", 0.7357, 0.25, 0.4528], ["O", "2e", 0.7469, 0.25, 0.9385], ["H", "2e", 0.5199, 0.25, 0.9244]], "relaxed_in": "r²SCAN", "starting_structure": "a calculated one from the Materials Project"}, "ground_state": {"method": "r²SCAN", "program": "our DFT code", "energy_above_hull_meV_per_atom": 0, "magnetic_order": "antiferromagnetic"}, "run_times": {"this_property": ["Our DFT code, r²SCAN single point with Bader charges (8 atoms, 400 k-points, spin-polarised): 94 s on 4 vCPUs (Intel Xeon)."]}}